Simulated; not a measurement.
{"formula": "Na2PdO2", "space_group": "Immm", "property": "point defect", "of": {"defect": "Ca on Na's site"}, "method": {"name": "HSE06 supercell at one k-point, with the atoms held where r²SCAN left them after a search in PBEsol, and corrected for its size", "program": "VASP 6.6.1, with our DFT code for the band gap and the permittivities, and pydefect 0.10.1 for the correction"}, "notes": ["Charges from +1 to −1 were calculated, in a supercell of 60 atoms whose images lie 9.5 Å apart. There, at one mean-value k-point, away from Γ, VASP relaxed ten defect structures with PBEsol, and then, with r²SCAN, the best at each charge that the defect held. A relaxation stops, often at its first step in the second functional, once it is predicted to gain under 4 meV more in the first or 8 meV in the second, and that gain is counted. One that runs out of steps may have up to 50 meV left. The size correction (after Kumagai and Oba) uses a static permittivity of 5.4 to 10.6 by axis.", "Only the nearest neighbours are listed, so longer bonds may be left out.", "In such a compound of Pd, HSE06's gap may be too wide as well as too narrow, and the levels' depths err with it.", "The remaining notes are on the crystal's structure and ground state.", "In our tests on compounds of Rh, Ir, Pd, Pt or Au with oxygen or a halogen, the gap in r²SCAN was typically 30 to 50% narrower than HSE06's, which may itself be too wide."], "caution": "Some of these results are doubtful; see the notes after them.", "structure": {"cell": {"a": 3.071, "b": 4.549, "c": 9.63}, "sites": [["Na", "4i", 0, 0, 0.3201], ["Pd", "2a", 0, 0, 0], ["O", "4j", 0.5, 0, 0.14]], "relaxed_in": "r²SCAN", "starting_structure": "a calculated one, made by putting other elements into a structure from the Materials Project or the Crystallography Open Database and relaxing it with the learned potential PET-OMat"}, "values": {"host_band_gap_eV": 3.11, "stable_charges": [1, 0], "further_charges_may_be_stable": true, "transition_levels": [{"charges": "+1/0", "above_valence_band_eV": 2.18, "below_conduction_band_eV": 0.93}]}, "ground_state": {"method": "r²SCAN", "program": "our DFT code", "energy_above_hull_meV_per_atom": 0, "magnetic_order": "none"}, "notes_on_the_results": {"notes": ["VASP then ran HSE06 on two of the defect's structures and on the perfect cell, with the atoms held. Those are the states that were stable in r²SCAN or might become so, and the hybrid hasn't tested any other charge. The valence-band top is the perfect cell's highest level, moved by r²SCAN's step from its k-point to the true top, and the gap of 3.1 eV is HSE06's by our DFT code.", "As the Fermi level rises through the gap, the defect's charge goes from +1 to 0. (+1/0) lies 2.18 eV above the valence-band top and 0.93 eV below the conduction-band bottom. No negative state was found to be stable in the gap (but no starting structure put a second electron into the first one's distortion).", "Counting from the valence-band top, the study from r²SCAN's energies, in the same gap, has (+1/0) at 1.93 eV. That study's energy at a charge of 0 isn't plain r²SCAN's, whose self-interaction tends to spread a carrier. The trapped electron's energy is taken from its orbital, as calculated in the same structure without that carrier.", "At a charge of +1, it has 4 O at 2.24 to 2.28 Å, where Na had 4 O at 2.31 Å. At a charge of 0, with one unpaired electron and 70% of the atoms' spin on one Pd, it has 4 O at 2.24 to 2.30 Å, where Na had 4 O at 2.31 Å.", "With self-interaction taken out, the study in r²SCAN traps an electron 1.18 eV from the conduction-band bottom, at a charge of 0. Methods can differ by half an eV or more on such a carrier, even on one structure.", "At a charge of −1 the extra electrons spread widely from each of the search's usual starting structures that settled in PBEsol, whose conduction band lies too low. So four distorted starting structures were relaxed again at a k-point where that band lies 0.31 eV higher. None gave a settled structure with those electrons localised in the gap. A DX centre isn't ruled out."], "on_the_method": {"known_error": "Twenty donors' levels were 0.13 eV from measured ones on average, but the eight deeper than 0.1 eV were 0.3 off and the worst 1.2."}}, "run_times": {"this_property": ["Our DFT code, r²SCAN single point (5 atoms, 135 k-points): 7 s on 4 vCPUs (Intel Xeon).", "Our DFT code, HSE06 single point with band energies (5 atoms, 135 k-points, bands at 7 k-points): 34 s on 16 vCPUs (Intel Xeon).", "Our DFT code, r²SCAN single point with band energies (5 atoms, 384 k-points, bands at 4 k-points): 8 s on 4 vCPUs (Intel Xeon).", "Our DFT code, r²SCAN DFPT Γ-point phonons, permittivity and Born charges with their ground state (5 atoms, 240 k-points, further k-points of its own for the field's response): 12 s on 16 vCPUs (Intel Xeon).", "pydefect, finite-size charge corrections, 18 runs: 2 to 3 s each on 4 vCPUs, summing to 42 s.", "Its runs, timed or not, include those on the perfect crystal, and the semilocal search for the defect's structures."]}}